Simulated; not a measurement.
{"formula": "NpPu2F8", "space_group": "C2/m", "property": "band gap", "method": {"name": "HSE06, without phonons or spin–orbit coupling", "program": "dft"}, "notes": ["HSE06 exaggerates a metal's splitting of the spins, and can make a half-metal of one that really has no such gap, or no moments.", "The calculation keeps the crystal's symmetry, so it could miss a gap that needs orbitals or charges to order, or atoms to pair.", "The remaining notes are on the crystal's structure and ground state.", "A partly filled 5f shell has several states in r²SCAN, and a calculation can end in one that is up to 0.1 eV per atom above the lowest, with another gap and another ranking of the magnetic orders. In our tests, r²SCAN's volumes for metals with moments on uranium, plutonium or americium ran from 6% too small to 15% too large.", "The ground state's moments on neptunium and plutonium are the spins alone, without the orbital moments that spin–orbit coupling brings. The real moments on neptunium and plutonium, and their order, may be quite different, and in many such metals they vanish.", "Without a U, r²SCAN can turn an insulating oxide or halide with moments into a metal.", "r²SCAN can give a metal moments that are too large, or that the real one lacks, and can choose the wrong order."], "caution": "Some of these results are doubtful; see the notes after them.", "structure": {"cell": {"a": 13.953, "b": 4.043, "c": 5.864, "beta": 113.44}, "sites": [["Np", "2a", 0, 0, 0], ["Pu", "4i", 0.3257, 0, 0.3258], ["F", "4i", 0.0963, 0, 0.4364], ["F", "4i", 0.1648, 0, 0.9405], ["F", "4i", 0.3006, 0, 0.709], ["F", "4i", 0.4783, 0, 0.2076]], "relaxed_in": "r²SCAN", "starting_structure": "a calculated one from the Alexandria database"}, "values": {"band_gap_eV": 0.0, "gap_of_one_spin_eV": 4.04}, "ground_state": {"method": "r²SCAN", "program": "dft", "energy_above_hull_meV_per_atom": 32, "band_gap_eV": 0.0, "band_gap_with_spin_orbit_eV": 0.0, "magnetic_order": "ferromagnetic", "kind_of_order_is_decided_in_this_method": false}, "notes_on_the_results": {"notes": ["The bands touch, cross or nearly do, so any gap is under 0.05 eV.", "The band edges aren't followed once the gap has closed, so how far the bands overlap or have crossed is unknown.", "It is a half-metal in HSE06: the minority spin has a gap of 4.04 eV, with the Fermi level about 3.0 eV above the gap's lower edge.", "The moments change markedly in HSE06: one on Np is 3.50 μB and has turned over, against 3.52 μB in r²SCAN.", "In r²SCAN it is a half-metal too.", "The remaining notes are on the crystal's structure and ground state.", "The magnetic order is undecided, since the lowest states are too close to rank with confidence.", "The ground state's Fermi level lies less than 0.1 eV above a gap of about 0.4 eV, with 1 electron between them for every 11 atoms. DFT can miss strong correlation in the 5f bands of neptunium and plutonium, so the real states at the Fermi level may be quite different."], "on_the_method": {"known_error": "In our tests HSE06 and r²SCAN disagreed on which magnets are half-metals, as on Co₂MnSi and Co₂FeSi, and we have no test of one spin's gap against measurement."}}, "run_times": {"this_property": ["HSE06 single point with band energies, 2 runs (11 atoms, 135 k-points, bands at 14 k-points, spin-polarised): 12 to 17 min each on 16 vCPUs (Intel Xeon).", "PBEsol+U single point, 3 runs (11 atoms, 16 k-points, spin-polarised): 18 to 74 s each on 4 vCPUs (Intel Xeon), summing to 2.2 min.", "PBEsol+U search for the lowest filling of the orbitals (11 atoms, 16 k-points, spin-polarised, light settings): 70 s on 4 vCPUs (Intel Xeon).", "Together these used 8.2 vCPU-hours."]}}